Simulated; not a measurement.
{"formula": "SrIn2O4", "space_group": "Pnma", "property": "relaxed structure and ground state", "method": {"name": "r²SCAN", "program": "dft", "in_general": "The crystal is relaxed with density functional theory in a plane-wave PAW code, using r²SCAN, a meta-GGA functional, with spin. DFT starts from a learned potential's guess (PET-MAD or PET-OMat) where that lies near the starting structure, and from the starting structure too where the guess goes far. A few collinear magnetic orders are tried wherever a moment survives, and the relaxation keeps the starting symmetry unless such an order lowers it. All this is at 0 K, for perfectly ordered crystals, without zero-point energy, spin–orbit coupling, a Hubbard U or long-range dispersion forces."}, "values": {"volume_Å3_per_atom": 13.29, "density_g_per_cm3": 6.81, "formation_energy_eV_per_atom": -2.242, "cohesive_energy_eV_per_atom": 4.81, "band_gap_eV": 2.59, "least_direct_gap_eV": 2.65, "magnetic_order": "none"}, "structure": {"cell": {"a": 9.85, "b": 3.276, "c": 11.531}, "sites": [["Sr", "4c", 0.2442, 0.25, 0.1526], ["In", "4c", 0.0695, 0.25, 0.3887], ["In", "4c", 0.0812, 0.25, 0.8939], ["O", "4c", 0.0805, 0.25, 0.5745], ["O", "4c", 0.2933, 0.25, 0.8334], ["O", "4c", 0.3792, 0.25, 0.5211], ["O", "4c", 0.4773, 0.25, 0.2828]], "relaxed_in": "r²SCAN", "starting_structure": "a measured one from the Crystallography Open Database", "before_relaxation": {"space_group": "Pnma", "cell": {"a": 9.809, "b": 3.265, "c": 11.449}, "sites": [["Sr", "4c", 0.2447, 0.25, 0.1528], ["In", "4c", 0.0708, 0.25, 0.3889], ["In", "4c", 0.0804, 0.25, 0.8936], ["O", "4c", 0.083, 0.25, 0.571], ["O", "4c", 0.296, 0.25, 0.827], ["O", "4c", 0.379, 0.25, 0.519], ["O", "4c", 0.477, 0.25, 0.278]]}}, "measured": ["Measured at an unlisted temperature: a = 9.809 Å, b = 3.265 Å and c = 11.449 Å (Zeitschrift für anorganische und allgemeine Chemie, 1973; COD 2002261). The relaxed volume is 1.5% larger. In the measured cell, the relaxed fractional coordinates put every atom within 0.08 Å of its measured place."], "notes_on_the_results": {"notes": ["Relaxed SrIn₂O₄: space group Pnma, 28 atoms in the primitive cell, 13.29 Å³ per atom, 6.81 g/cm³", "Neighbours: Sr has 8 O at 2.54 to 2.74 Å. In1 and In2 have 6 O at 2.15 to 2.25 Å [InO₆ octahedron, angles 81 to 105°]. O1, O2 and O3 have 3 In at 2.15 to 2.25 Å and 2 Sr at 2.54 to 2.68 Å. O4 has 3 In (2 at 2.16 and 1 at 2.18 Å) and 2 Sr at 2.73 and 2.74 Å. The shortest Sr–In distance is 3.22 Å, Sr–Sr 3.28 Å and In–In 3.28 Å.", "Formation energy: −2.242 eV per atom, from fcc Sr (space group Fm-3m, ferromagnetic in r²SCAN, unlike the real metal; the moments lower it by about 8 meV per atom), tetragonal In (space group I4/mmm) and O₂ molecules.", "Magnetism: no moments survive from a start with parallel spins.", "Band gap (r²SCAN): 2.59 eV, indirect, from a point near k = (0, 0.19, 0.41) to Γ. The least direct gap is 2.65 eV, at Γ. Here k is in the reciprocal axes of the conventional cell."]}, "run_times": {"this_calculation": ["r²SCAN single point (28 atoms, 24 k-points, spin-polarised): 6 s on 16 vCPUs (AMD EPYC).", "r²SCAN single point (28 atoms, 108 k-points): 46 s on 4 vCPUs (Intel Xeon Platinum 8259CL).", "r²SCAN relaxation (28 atoms, 24 k-points, 4 steps): 37 s on 4 vCPUs (Intel Xeon Platinum 8175M).", "r²SCAN single point with band energies (28 atoms, 24 k-points, bands at 71 k-points): 15 s on 16 vCPUs (Intel Xeon).", "r²SCAN single point with band energies, 2 runs (28 atoms, 24 k-points): 19 s (bands at 37 k-points) and 28 s (bands at 10 k-points) on 4 vCPUs.", "Together these used 14 vCPU-minutes."]}}